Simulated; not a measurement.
{"formula": "HfTi4Se8", "space_group": "R-3m", "property": "magnetocrystalline anisotropy and orbital moments", "method": {"name": "r²SCAN with spin–orbit coupling, in the projected form, by second variation, summed by tetrahedra, without the spins' canting", "program": "dft", "known_error": "On 20 ferromagnetic metals in our tests, given their measured structures and orders, it had the measured easy direction for 16 and the anisotropy constant within a factor of two for 10, but another order can reverse its sign. r²SCAN has no unique form for spins that can tilt. On 60 random magnets with small cells, in the DFT code but with smearing, older PAW data and coarser k-meshes, the spin–orbit part in its multicollinear form, which we trust less, differed from the projected form's by a median of 21%, and had the other sign for 6."}, "notes": ["In the calculated order, spins are opposed in all of the Ti1–Ti2 pairs at 3.64 Å and in none of the Ti2–Ti2 pairs at 3.64 Å. An element's sites are numbered as they come in the structure. The real crystal's pattern can be another.", "With so heavy an element, second variation can be a third off a self-consistent result.", "The anisotropy is for 0 K, and includes the dipolar energy. We haven't tested the orbital moments against measurements.", "The remaining notes are on the crystal's structure and ground state.", "Without a U, r²SCAN can turn an insulating sulfide or selenide with moments into a metal, as r²SCAN did GaV₄S₈ in our tests, though most such metals had no gap in HSE06 either.", "r²SCAN can give a metal moments that are too large, or that the real one lacks, and can choose the wrong order."], "structure": {"cell": {"a": 7.276, "c": 18.519}, "sites": [["Hf", "3a", 0, 0, 0], ["Ti", "3b", 0, 0, 0.5], ["Ti", "9d", 0.5, 0, 0.5], ["Se", "6c", 0, 0, 0.2456], ["Se", "18h", 0.1635, 0.8365, 0.5834]], "relaxed_in": "r²SCAN", "starting_structure": "a calculated one from the Alexandria database"}, "values": {"anisotropy_constant_MJ_per_m3": -0.061, "anisotropy_energy_meV_per_magnetic_atom": -0.027, "easy_plane_at_right_angles_to": "c", "direction_is_clear_of_the_k_point_error": true, "spin_magnetisation_T": 0.05, "orbital_moments_μB": {"spins along c": {"Hf": -0.007, "Ti1": -0.028, "Ti2": -0.009, "Se1": 0.002}, "spins along a": {"Hf": 0.001, "Ti1": -0.024, "Ti2": -0.007, "Se1": 0.002}}}, "ground_state": {"method": "r²SCAN", "program": "dft", "energy_above_hull_meV_per_atom": 47, "magnetic_order": "ferrimagnetic"}, "notes_on_the_results": {"notes": ["Spin–orbit coupling is added to the collinear state by second variation. In r²SCAN the spin moments within atomic spheres are Hf 0.03, Ti1 −0.53, Ti2 0.51, Se1 −0.04 μB.", "The spins lie in the plane at right angles to c. Along c they cost 0.0269 meV per magnetic atom more, so K = −0.061 MJ/m³, to within about 0.004 from the k-points and how they are summed.", "In meV per magnetic atom, the energy along a less that along c is made of −0.0298 from spin–orbit coupling in second variation with smearing, +0.0027 from removing the smearing and +0.0002 from the dipolar fields between the atoms (without a sample's shape). Half the change in each element's spin–orbit energy is Hf −0.0334, Ti +0.0100, Se −0.0080. That splits what two elements cause together equally between them, and would add up to the first part if second order were exact.", "Orbital moments are means over a site's atoms, projected on orthogonalised (Löwdin) atomic orbitals, in second variation, and positive where parallel to the atom's spin.", "The anisotropy field 2|K|/M would be 2.93 T, but no field, magnetic hardness or energy product is given as a value where μ₀M is under 0.2 T.", "The dipolar part is summed over the spin density of the run without spin–orbit coupling. It leaves out each atom's field on itself, taking an atom to be all the points that lie nearest to it. With touching spheres as the atoms, it would be +0.0001 meV per magnetic atom, in place of +0.0002.", "In its projected form, r²SCAN sees the spin density only along the direction that is being tested, so a tilt of the spins away from that direction has no exchange field. Symmetry lets the spins cant when they lie along some of these directions. The projected form leaves out the energy of that canting, which can exceed the whole anisotropy, and reverse its sign.", "The finest k-mesh has 1,000 points. The directions' energies are summed on it by tetrahedra, which have no smearing but converge more slowly with the k-mesh. The density, the spin and orbital moments and the elements' shares have a Gaussian smearing of 0.1 eV. The PAW data and the cutoff, of 495 eV, are the defaults of the DFT code."]}, "run_times": {"this_property": ["r²SCAN single point (13 atoms, 5×5×5 k-mesh, spin-polarised): 19 s on 4 vCPUs (Intel Xeon).", "NumPy and SciPy, dipolar sum over the spin density: 7 s on 4 vCPUs (Intel Xeon).", "r²SCAN single point with force-theorem magnetic anisotropy, continued from the converged state (13 atoms, 5×5×5 k-mesh, 10×10×10 k-mesh for the non-self-consistent bands, spin-polarised): 2.1 min on 4 vCPUs (Intel Xeon).", "Together these used 10 vCPU-minutes."]}}